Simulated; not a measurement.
{"formula": "RbAuNpTe3", "space_group": "Cmcm", "property": "Bader charges", "method": {"name": "r²SCAN+rVV10, with Bader's analysis of the density", "program": "our DFT code", "known_error": "In our tests on over 100 crystals, our DFT code's and VASP's mean charges of an element differed by 0.01 e in the median, and by about 0.3 e at most, in perchlorates, where our DFT code's match a calculation with all the electrons."}, "notes": ["Sites are numbered by element in the order of the structure's list, and are given only where an element's atoms differ by 0.05 e or more.", "A Bader charge is not an oxidation state: in a salt it's usually smaller, and in an alloy it also counts how the atoms share the space.", "Our own script averages the atoms' charges, and gives any maximum of the density on a bond between two like atoms of a non-metal or metalloid to those atoms.", "The values leave out spin–orbit coupling.", "The remaining notes are on the crystal's structure and ground state.", "A partly filled 5f shell has several states in r²SCAN, and a calculation can end in one that is up to 0.1 eV per atom above the lowest, with another gap and another ranking of the magnetic orders.", "The ground state's moments on neptunium are the spins alone, without the orbital moments that spin–orbit coupling brings. The real moments on neptunium, and their order, may be quite different, or they may vanish.", "With moments on an open 5f shell, the gap in r²SCAN+rVV10 was typically one to two thirds of HSE06's in our tests, both without spin–orbit coupling, which may narrow them.", "r²SCAN+rVV10 can choose the wrong magnetic order, or give one to a crystal that really has none."], "caution": "The crystal's structure or ground state is in some doubt; see the notes after the results.", "structure": {"cell": {"a": 4.402, "b": 15.901, "c": 11.378}, "sites": [["Rb", "4c", 0, 0.2467, 0.25], ["Au", "4c", 0, 0.5382, 0.25], ["Np", "4a", 0, 0, 0], ["Te", "4c", 0, 0.9305, 0.25], ["Te", "8f", 0, 0.3686, 0.5478]], "relaxed_in": "r²SCAN+rVV10", "starting_structure": "a calculated one from the Open Quantum Materials Database"}, "values": {"mean_charges_e": {"Rb": 0.79, "Au": -0.4, "Np": 1.7, "Te": -0.7}, "charges_of_unlike_sites_e": {"Te1": -0.58, "Te2": -0.75}, "mean_basin_volumes_Å3": {"Rb": 28.1, "Au": 26.1, "Np": 21.7, "Te": 41.0}}, "ground_state": {"method": "r²SCAN+rVV10", "program": "our DFT code", "energy_above_hull_meV_per_atom": 0, "magnetic_order": "antiferromagnetic", "kind_of_order_is_decided_in_this_method": false}, "notes_on_the_results": {"notes": ["The remaining notes are on the crystal's structure and ground state.", "The magnetic order is undecided, since the states that were compared may fill their orbitals differently.", "An earlier run with moments ended about 34 meV per atom below the ground state that is given, in a state of the electrons that the final runs didn't find again. So the crystal's energy is probably too high by about that, and the differences between its magnetic orders are in doubt.", "The ground state's band edges weren't searched for again with spin–orbit coupling, so its gap with that may be too wide."]}, "run_times": {"this_property": ["Our DFT code, r²SCAN+rVV10 single point with Bader charges (24 atoms, 60 k-points, spin-polarised): 25 min on 16 vCPUs (Intel Xeon)."]}}